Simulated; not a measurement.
{"series": "C (between the sites) paired with another guest in Ru", "what_changes": "the other guest", "about": "These values are gathered from the members' own records, and the series may have further members that aren't given here. A pair of members is compared in the methods that have both. The methods disagree on it if two put it in opposite orders, each by more than any stated margin, and it's otherwise too close to tell if one is within that margin. Signs are counted likewise. A percentage is null where the mean size is within the margin. Agreement between methods doesn't show that they're right.", "quantities": [{"quantity": "the greatest binding energy among the forms calculated, positive where the two attract, in eV", "methods_and_checks": ["Plane-wave PAW DFT in VASP 6.6.1, at 0 K and with no zero-point energy, in one periodic supercell of the ideal crystal. The learned potential PET-MAD proposed starts, and r²SCAN relaxed them. PBEsol and RPBE are single points on those structures, scaled to each one's own volume, and might themselves prefer others. All three share r²SCAN's corrections for a denser k-mesh and for elastic images. Against five measured pairs of substitutional metals in Cu and Ag, r²SCAN's mean error is 0.03 eV (29%), and it missed our mark on their differences, so close members may be out of order. It binds six measured pairs with interstitial guests in Nb and Ta 8 to 80% too weakly, which met our mark for two interstitials, and missed it for an interstitial with a substitutional guest. Compounds haven't been checked. In three tests in Al and Cu, a larger cell moved r²SCAN's values by 0.001 to 0.08 eV (2 to 60%)."], "members": [{"member": "Al (in place of Ru)", "note": "r²SCAN's are 3.33 Å apart. Its own record lists doubts.", "r²SCAN": 0.176, "PBEsol": 0.17, "RPBE": 0.156}, {"member": "B (between the sites)", "note": "r²SCAN's are 4.28 Å apart. Its own record lists doubts.", "r²SCAN": 0.042, "PBEsol": 0.038, "RPBE": 0.05}, {"member": "C (between the sites)", "note": "r²SCAN's are 4.28 Å apart. Its own record lists doubts.", "r²SCAN": 0.031, "PBEsol": 0.027, "RPBE": 0.043}, {"member": "Cl (off-centre in a vacancy of Ru)", "note": "r²SCAN's are 2.46 Å apart. Its own record lists doubts.", "r²SCAN": 0.575, "PBEsol": 0.556, "RPBE": 0.479}, {"member": "Cu (in place of Ru)", "note": "r²SCAN's are 1.96 Å apart.", "r²SCAN": 0.205, "PBEsol": 0.186, "RPBE": 0.149}, {"member": "F (off-centre in a vacancy of Ru)", "note": "r²SCAN's are 2.36 Å apart. Its own record lists doubts.", "r²SCAN": 0.877, "PBEsol": 0.859, "RPBE": 0.749}, {"member": "H (between the sites)", "note": "r²SCAN's are 4.26 Å apart.", "r²SCAN": 0.013, "PBEsol": 0.012, "RPBE": 0.015}, {"member": "Mg (in place of Ru)", "note": "r²SCAN's are 2.11 Å apart. Its own record lists doubts.", "r²SCAN": 0.378, "PBEsol": 0.321, "RPBE": 0.289}, {"member": "Mn (in place of Ru)", "note": "r²SCAN's are 1.97 Å apart. Its own record lists doubts.", "r²SCAN": 0.311, "PBEsol": 0.392, "RPBE": 0.312}, {"member": "Mo (in place of Ru)", "note": "r²SCAN's are 2.06 Å apart. Its own record lists doubts.", "r²SCAN": 0.206, "PBEsol": 0.203, "RPBE": 0.191}, {"member": "N (between the sites)", "note": "r²SCAN's are 4.29 Å apart. Its own record lists doubts.", "r²SCAN": 0.019, "PBEsol": 0.017, "RPBE": 0.035}, {"member": "O (between the sites)", "note": "r²SCAN's are 4.14 Å apart. Its own record lists doubts.", "r²SCAN": 0.021, "PBEsol": 0.021, "RPBE": 0.025}, {"member": "P (in place of Ru)", "note": "r²SCAN's are 1.74 Å apart. Its own record lists doubts.", "r²SCAN": 0.39, "PBEsol": 0.313, "RPBE": 0.321}, {"member": "S (in place of Ru)", "note": "r²SCAN's are 1.77 Å apart. Its own record lists doubts.", "r²SCAN": 0.586, "PBEsol": 0.645, "RPBE": 0.462}, {"member": "Si (in place of Ru)", "note": "r²SCAN's are 4.50 Å apart. Its own record lists doubts.", "r²SCAN": 0.133, "PBEsol": 0.12, "RPBE": 0.115}, {"member": "Ta (in place of Ru)", "note": "r²SCAN's are 2.12 Å apart. Its own record lists doubts.", "r²SCAN": 0.245, "PBEsol": 0.231, "RPBE": 0.218}, {"member": "Ti (in place of Ru)", "note": "r²SCAN's are 2.07 Å apart. Its own record lists doubts.", "r²SCAN": 0.497, "PBEsol": 0.488, "RPBE": 0.437}, {"member": "W (in place of Ru)", "note": "r²SCAN's are 2.07 Å apart. Its own record lists doubts.", "r²SCAN": 0.144, "PBEsol": 0.135, "RPBE": 0.129}], "agreement": {"margin": 0.02, "all methods": {"on_each_member's_sign": {"agree": 16, "disagree": 0, "too_close_to_tell": 2}, "on_each_pair's_order": {"agree": 136, "disagree": 2, "too_close_to_tell": 15}}, "PBEsol against r²SCAN": {"on_each_member's_sign": {"agree": 16, "disagree": 0, "too_close_to_tell": 2}, "on_each_pair's_order": {"agree": 138, "disagree": 2, "too_close_to_tell": 13}, "mean_difference": -0.00639, "mean_absolute_difference_as_percent_of_the_mean_size": 8.1, "mean_absolute_difference_in_changes_between_members_as_percent_of_their_mean_size": 12.4}, "RPBE against r²SCAN": {"on_each_member's_sign": {"agree": 16, "disagree": 0, "too_close_to_tell": 2}, "on_each_pair's_order": {"agree": 137, "disagree": 1, "too_close_to_tell": 15}, "mean_difference": -0.0374, "mean_absolute_difference_as_percent_of_the_mean_size": 15.7, "mean_absolute_difference_in_changes_between_members_as_percent_of_their_mean_size": 19.7}}}, {"quantity": "the binding energy of the closest form calculated (r²SCAN's lowest of any within 0.15 Å of the least distance), positive where the two attract, in eV", "methods_and_checks": ["Plane-wave PAW DFT in VASP 6.6.1, at 0 K and with no zero-point energy, in one periodic supercell of the ideal crystal. The learned potential PET-MAD proposed starts, and r²SCAN relaxed them. PBEsol and RPBE are single points on those structures, scaled to each one's own volume, and might themselves prefer others. All three share r²SCAN's corrections for a denser k-mesh and for elastic images. Against five measured pairs of substitutional metals in Cu and Ag, r²SCAN's mean error is 0.03 eV (29%), and it missed our mark on their differences, so close members may be out of order. It binds six measured pairs with interstitial guests in Nb and Ta 8 to 80% too weakly, which met our mark for two interstitials, and missed it for an interstitial with a substitutional guest. Compounds haven't been checked. In three tests in Al and Cu, a larger cell moved r²SCAN's values by 0.001 to 0.08 eV (2 to 60%)."], "members": [{"member": "Al (in place of Ru)", "note": "r²SCAN's are 2.07 Å apart. Its own record lists doubts.", "r²SCAN": 0.099, "PBEsol": 0.083, "RPBE": 0.053}, {"member": "B (between the sites)", "note": "r²SCAN's are 1.78 Å apart. Its own record lists doubts.", "r²SCAN": -0.232, "PBEsol": -0.151, "RPBE": -0.209}, {"member": "C (between the sites)", "note": "r²SCAN's are 2.45 Å apart. Its own record lists doubts.", "r²SCAN": -0.489, "PBEsol": -0.475, "RPBE": -0.461}, {"member": "Cl (off-centre in a vacancy of Ru)", "note": "r²SCAN's are 2.46 Å apart. Its own record lists doubts.", "r²SCAN": 0.575, "PBEsol": 0.556, "RPBE": 0.479}, {"member": "Cu (in place of Ru)", "note": "r²SCAN's are 1.96 Å apart.", "r²SCAN": 0.205, "PBEsol": 0.186, "RPBE": 0.14}, {"member": "F (off-centre in a vacancy of Ru)", "note": "r²SCAN's are 2.36 Å apart. Its own record lists doubts.", "r²SCAN": 0.877, "PBEsol": 0.859, "RPBE": 0.749}, {"member": "H (between the sites)", "note": "r²SCAN's are 2.39 Å apart.", "r²SCAN": -0.122, "PBEsol": -0.123, "RPBE": -0.112}, {"member": "Mg (in place of Ru)", "note": "r²SCAN's are 2.11 Å apart. Its own record lists doubts.", "r²SCAN": 0.378, "PBEsol": 0.321, "RPBE": 0.289}, {"member": "Mn (in place of Ru)", "note": "r²SCAN's are 1.97 Å apart. Its own record lists doubts.", "r²SCAN": 0.311, "PBEsol": 0.392, "RPBE": 0.312}, {"member": "Mo (in place of Ru)", "note": "r²SCAN's are 2.06 Å apart. Its own record lists doubts.", "r²SCAN": 0.206, "PBEsol": 0.203, "RPBE": 0.191}, {"member": "N (between the sites)", "note": "r²SCAN's are 2.68 Å apart. Its own record lists doubts.", "r²SCAN": -0.356, "PBEsol": -0.358, "RPBE": -0.341}, {"member": "O (between the sites)", "note": "r²SCAN's are 2.19 Å apart. Its own record lists doubts.", "r²SCAN": -1.503, "PBEsol": -1.509, "RPBE": -1.424}, {"member": "P (in place of Ru)", "note": "r²SCAN's are 1.74 Å apart. Its own record lists doubts.", "r²SCAN": 0.39, "PBEsol": 0.313, "RPBE": 0.321}, {"member": "S (in place of Ru)", "note": "r²SCAN's are 1.77 Å apart. Its own record lists doubts.", "r²SCAN": 0.586, "PBEsol": 0.645, "RPBE": 0.46}, {"member": "Si (in place of Ru)", "note": "r²SCAN's are 2.05 Å apart. Its own record lists doubts.", "r²SCAN": -0.187, "PBEsol": -0.162, "RPBE": -0.19}, {"member": "Ta (in place of Ru)", "note": "r²SCAN's are 2.12 Å apart. Its own record lists doubts.", "r²SCAN": 0.245, "PBEsol": 0.231, "RPBE": 0.218}, {"member": "Ti (in place of Ru)", "note": "r²SCAN's are 2.07 Å apart. Its own record lists doubts.", "r²SCAN": 0.497, "PBEsol": 0.488, "RPBE": 0.437}, {"member": "W (in place of Ru)", "note": "r²SCAN's are 2.07 Å apart. Its own record lists doubts.", "r²SCAN": 0.144, "PBEsol": 0.135, "RPBE": 0.129}], "agreement": {"margin": 0.02, "all methods": {"on_each_member's_sign": {"agree": 18, "disagree": 0}, "on_each_pair's_order": {"agree": 146, "disagree": 2, "too_close_to_tell": 5}}, "PBEsol against r²SCAN": {"on_each_member's_sign": {"agree": 18, "disagree": 0}, "on_each_pair's_order": {"agree": 147, "disagree": 2, "too_close_to_tell": 4}, "mean_difference": 0.000556, "mean_absolute_difference_as_percent_of_the_mean_size": 6.9, "mean_absolute_difference_in_changes_between_members_as_percent_of_their_mean_size": 7.8}, "RPBE against r²SCAN": {"on_each_member's_sign": {"agree": 18, "disagree": 0}, "on_each_pair's_order": {"agree": 146, "disagree": 1, "too_close_to_tell": 6}, "mean_difference": -0.0324, "mean_absolute_difference_as_percent_of_the_mean_size": 12.1, "mean_absolute_difference_in_changes_between_members_as_percent_of_their_mean_size": 11.6}}}]}